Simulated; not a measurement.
{"formula": "Ga4AsP3", "space_group": "P-43m", "property": "surface energy and band edges", "of": {"face": "(1 1 1)", "terminations": ["4 Ga, with AsP3 at 0.79 Å beneath it as cut", "AsP3, with 4 Ga at 0.79 Å beneath it as cut"]}, "method": {"name": "r²SCAN on a slab", "program": "dft"}, "notes": ["The cut breaks 5.7 Ga–P (2.37 Å) and 1.9 Ga–As (2.42 Å) bonds per nm², for the two new faces together.", "The slab's two sides differ, so its energy and stress are their means, and any pair of numbers is in the order of the terminations.", "The slab is bare and stoichiometric. A learned potential (PET-OMat) chose its cut.", "The remaining notes are on the crystal's structure and ground state.", "The gap in r²SCAN is typically 20 to 30% too narrow, by our tests."], "caution": "Some of these results are doubtful; see the notes after them.", "values": {"mean_surface_energy_J_per_m2": null, "ionisation_energy_eV": null, "electron_affinity_eV": null}, "structure": {"cell": {"a": 5.505}, "sites": [["Ga", "4e", 0.2542, 0.2542, 0.2542], ["As", "1a", 0, 0, 0], ["P", "3c", 0, 0.5, 0.5]], "relaxed_in": "r²SCAN", "starting_structure": "an ordered model of a disordered alloy, made by putting other elements into a structure from the Materials Project or the Crystallography Open Database and relaxing it with the learned potential PET-OMat", "slab": {"atoms": 48, "thickness_A": 19.1, "surface_cell": {"a": 7.78, "b": 7.78, "gamma": 60.0}}}, "ground_state": {"method": "r²SCAN", "program": "dft", "energy_above_hull_meV_per_atom": 6, "magnetic_order": "none"}, "notes_on_the_results": {"notes": ["As cut, the slab has an electric field inside, from a polar cut or from charge that passes between its sides, and it wasn't relaxed. Another termination of this face needn't have one. Such a field tilts a slab's levels, and makes its energy depend on its thickness. So its figures are unreliable, and none is given as a value."], "on_the_method": {"known_error": "None applies, since it gives no value."}}, "run_times": {"this_property": ["The learned potential PET-OMat, first guess at the structure, which DFT may not use (8 atoms): 9 s on 4 vCPUs (AMD EPYC).", "The learned potential PET-OMat, screening and relaxations of candidate slabs, 4 runs (at most 128 atoms): from 33 s (1 face) to 2.6 min (9 faces) on 16 vCPUs, summing to 5.2 min.", "r²SCAN single point, 15 runs (cell with vacuum): from 13 s (32 atoms, 16 k-points) to 4.2 min (64 atoms, 42 k-points) on 16 vCPUs (AMD EPYC), summing to 14 min.", "r²SCAN single point, 13 runs: from 10 s (8 atoms, 80 k-points) to 2.3 min (8 atoms, 1,218 k-points) on 4 vCPUs (AMD EPYC), summing to 7.1 min.", "r²SCAN relaxation in a fixed cell, 6 runs (cell with vacuum): from 13 s (24 atoms, 9 k-points, 4 steps) to 56 s (64 atoms, 6 k-points, 6 steps) on 16 vCPUs (AMD EPYC), summing to 3.0 min.", "r²SCAN single point with band energies, 3 runs (cell with vacuum): from 32 s (32 atoms, 16 k-points, bands at 24 k-points) to 1.8 min (64 atoms, 8 k-points, bands at 18 k-points) on 16 vCPUs (AMD EPYC), summing to 3.1 min.", "r²SCAN single point with band energies (8 atoms, 54 k-points, bands at 1 k-point): 7 s on 4 vCPUs (AMD EPYC).", "HSE06 single point with band energies (8 atoms, 54 k-points, bands at 1 k-point): 17 s on 16 vCPUs (AMD EPYC).", "HSE06 single point, 3 runs (cell with vacuum): from 3.5 min (24 atoms, 6 k-points) to 19 min (48 atoms, 6 k-points) on 16 vCPUs (AMD EPYC), summing to 26 min.", "Together these used 14 vCPU-hours.", "These runs were for 7 cuts of its faces together."]}}